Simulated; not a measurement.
{"formula": "La3Cu2B2N3", "space_group": "I4/mmm", "property": "relaxed structure and formation energy", "method": {"name": "r²SCAN", "program": "dft", "known_error": "On compounds other than oxides and halides in our tests, it missed measured formation enthalpies by 0.06 eV per atom and volumes by 1.6% on average. Its competing phases and elements may have used any of our builds. Put on one zero, their energies agreed within 0.13 meV per atom in nine of ten, but about one magnetic run in fifty ended in another state."}, "notes": ["A learned potential took the relaxation's first steps, and DFT finished it. No distortion of lower symmetry was looked for, except any that an order of spins or orbitals brings, so the crystal may be unstable against one.", "The hull is built from a list of measured and predicted phases of these elements, in the same method. Most of those were relaxed by a learned potential and then loosely by DFT, which in a few left the potential's cell as it was.", "In our tests the cohesive energies of 22 transition metals missed by 0.4 eV per atom on average, and a compound carries its elements' errors in proportion.", "The states at the Fermi level are averaged over about 0.1 eV.", "A label such as La1 counts that element's sites, in the structure's order.", "Our list of phases has no other structure of this formula, so none was compared."], "structure": {"cell": {"a": 3.725, "c": 21.075}, "sites": [["La", "2a", 0, 0, 0], ["La", "4e", 0, 0, 0.3742], ["Cu", "4d", 0, 0.5, 0.25], ["B", "4e", 0, 0, 0.1886], ["N", "2b", 0, 0, 0.5], ["N", "4e", 0, 0, 0.1209]], "relaxed_in": "r²SCAN", "before_relaxation": {"source": "a calculated one from the Alexandria database", "space_group": "I4/mmm", "cell": {"a": 3.729, "c": 21.123}, "sites": [["La", "2a", 0, 0, 0], ["La", "4e", 0, 0, 0.3748], ["Cu", "4d", 0, 0.5, 0.25], ["B", "4e", 0, 0, 0.1879], ["N", "2b", 0, 0, 0.5], ["N", "4e", 0, 0, 0.1203]]}}, "values": {"formation_energy_eV_per_atom": -1.017, "energy_above_hull_meV_per_atom": 87, "cohesive_energy_eV_per_atom": 5.65, "band_gap_eV": 0.0, "states_at_fermi_level_per_eV_per_atom": 0.37, "unenhanced_sommerfeld_coefficient_mJ_per_K2_per_mol_of_atoms": 0.87, "density_g_per_cm3": 6.9, "volume_Å3_per_atom": 14.62, "magnetic_order": "none", "dimensions_of_bonding": 3, "is_polar": false, "nearest_neighbours_Å": {"B–N": 1.43, "Cu–B": 2.27, "La–N": 2.55}, "neighbours": {"La1": "6 N (2 at 2.55 and 4 at 2.63 Å) and 12 La (4 at 3.72 and 8 at 3.74 Å) [LaN₆ octahedron]", "La2": "5 N (4 at 2.64 and 1 at 2.65 Å), 4 B at 2.95 Å, 4 Cu at 3.21 Å and 8 La (4 at 3.72 and 4 at 3.74 Å)", "Cu": "4 B at 2.27 Å, 4 Cu at 2.63 Å and 4 La at 3.21 Å [CuB₄ tetrahedron]", "B": "1 N at 1.43 Å and 4 Cu at 2.27 Å", "N1": "6 La (4 at 2.63 and 2 at 2.65 Å)", "N2": "1 B at 1.43 Å and 5 La (1 at 2.55 and 4 at 2.64 Å)"}, "lowest_mixture_of_other_formulas": [{"formula": "La3B2N4", "space_group": "Immm", "share_of_atoms": 0.675, "formation_energy_eV_per_atom": -1.514, "structure_is_from": "the Materials Project"}, {"formula": "LaCu5", "space_group": "P6/mmm", "share_of_atoms": 0.15, "formation_energy_eV_per_atom": -0.137, "structure_is_from": "the Materials Project"}, {"formula": "LaCu2", "space_group": "P6/mmm", "share_of_atoms": 0.113, "formation_energy_eV_per_atom": -0.195, "structure_is_from": "the Materials Project"}, {"formula": "LaB4", "space_group": "P4/mbm", "share_of_atoms": 0.062, "formation_energy_eV_per_atom": -0.623, "structure_is_from": "the Materials Project"}], "energy_above_that_mixture_meV_per_atom": 87}, "notes_on_the_results": {"notes": ["Through its 6 N, La1 shares edges with 12 La, and corners with 4 La (La–N–La 180°). Through its 5 N, La2 shares edges with 8 La, and corners with 5 La (La–N–La 175 to 180°). That count leaves out Cu and B.", "The formation energy is relative to double hcp La, fcc Cu, α-rhombohedral B and N₂ molecules.", "No lower state came from starting with parallel spins."]}, "run_times": {"relaxation_and_ground_state": ["The learned potential PET-MAD, first guess at the structure, which DFT may not use (10 atoms): 11 s on 4 vCPUs (AMD EPYC).", "r²SCAN single point, 5 runs (10 atoms): from 11 s (72 k-points, spin-polarised) to 27 s (675 k-points) on 4 vCPUs (Intel Xeon), summing to 1.7 min.", "r²SCAN relaxation (10 atoms, 256 k-points, 6 steps): 30 s on 4 vCPUs (Intel Xeon).", "r²SCAN single point with band energies (10 atoms, 324 k-points, bands at 157 k-points): 12 s on 16 vCPUs (Intel Xeon).", "Together these used 13 vCPU-minutes."]}}